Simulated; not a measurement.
{"formula": "RuAsPo", "space_group": "P2_1/c", "property": "relaxed structure and formation energy", "method": {"name": "r²SCAN", "program": "our DFT code", "known_error": "On compounds other than oxides and halides in our tests, it missed measured formation enthalpies by 0.06 eV per atom and volumes by 1.6% on average."}, "notes": ["A learned potential took the relaxation's first steps, and DFT finished it. No distortion of lower symmetry was looked for, except any that an order of spins or orbitals brings, so the crystal may be unstable against one.", "The values with spin–orbit coupling rest on a further run, with no atom moved. All the others leave it out. In our tests on six compounds, our DFT code and VASP differed by 0.01 eV per atom on average in the coupling's effect on the formation energy.", "The hull is built from a list of measured and predicted phases of these elements, in the same method. Most of those were relaxed by a learned potential and then loosely by DFT, which in a few left the potential's cell as it was.", "In our tests the cohesive energies of 22 transition metals missed by 0.4 eV per atom on average, and a compound carries its elements' errors in proportion.", "Without spin–orbit coupling, which lowers free atoms of Tl, Pb, Bi and Po, the cohesive energy is too high.", "The density takes Po's mass number as 209.", "Our list of phases has no other structure of this formula, so none was compared.", "Nearly all the compounds of Po from which the hull is built are copies of like elements' compounds, so a missing competing phase is likelier than usual.", "Polonium has no stable isotope, so this crystal is radioactive."], "caution": "Some of these results are doubtful; see the notes after them.", "values": {"formation_energy_eV_per_atom": -0.309, "energy_above_hull_meV_per_atom": 0, "cohesive_energy_eV_per_atom": 4.09, "band_gap_eV": 0.61, "gap_is_direct": false, "least_direct_gap_eV": 0.89, "density_g_per_cm3": 10.04, "volume_Å3_per_atom": 21.22, "magnetic_order": "none", "formation_energy_with_spin_orbit_eV_per_atom": -0.243, "band_gap_with_spin_orbit_eV": 0.51, "least_direct_gap_with_spin_orbit_eV": 0.71, "dimensions_of_bonding": 3, "is_polar": false, "nearest_neighbours_Å": {"Ru–As": 2.42, "Ru–Po": 2.77}, "neighbours": {"Ru": "3 As (1 at 2.42, 1 at 2.43 and 1 at 2.44 Å), 3 Po (1 at 2.77, 1 at 2.78 and 1 at 2.79 Å) and 1 Ru at 2.95 Å", "As": "3 Ru (1 at 2.42, 1 at 2.43 and 1 at 2.44 Å) and 2 Po at 2.82 and 3.45 Å", "Po": "3 Ru (1 at 2.77, 1 at 2.78 and 1 at 2.79 Å) and 2 As at 2.82 and 3.45 Å [3 more As at 3.57 to 3.62 Å]"}, "shortest_distances_of_other_pairs_Å": {"Po–Po": 3.6}, "lowest_mixture_of_other_formulas": [{"formula": "RuAs2", "space_group": "Pnnm", "share_of_atoms": 0.5, "formation_energy_eV_per_atom": -0.451, "structure_is_from": "the Materials Project"}, {"formula": "RuPo2", "space_group": "Pnnm", "share_of_atoms": 0.5, "formation_energy_eV_per_atom": -0.06, "structure_is_by_analogy": true}], "energy_above_that_mixture_meV_per_atom": -53}, "structure": {"cell": {"a": 6.558, "b": 6.448, "c": 6.565, "beta": 113.48}, "sites": [["Ru", "4e", 0.2063, 0.0157, 0.2029], ["As", "4e", 0.1403, 0.1473, 0.8352], ["Po", "4e", 0.3447, 0.6253, 0.1376]], "relaxed_in": "r²SCAN", "before_relaxation": {"source": "a guess, made by putting other elements into another crystal's structure, with its cell estimated from like compounds, by learned potentials and a fit to DFT's volumes", "space_group": "P2_1/c", "cell": {"a": 6.56, "b": 6.459, "c": 6.569, "beta": 112.42}, "sites": [["Ru", "4e", 0.2085, 0.0144, 0.2036], ["As", "4e", 0.14, 0.1486, 0.8372], ["Po", "4e", 0.3464, 0.6244, 0.1372]]}}, "notes_on_the_results": {"notes": ["With a gap as narrow as this crystal's, r²SCAN can put the wrong valley lowest, as it does in Ge.", "Through its 3 As, Ru shares an edge with 1 Ru, and corners with 4 Ru (Ru–As–Ru 130 to 133°). That count leaves out Po.", "The formation energy is relative to hcp Ru, black As (not its usual form) and simple cubic Po.", "The relaxed crystal is itself among the listed phases, one built by analogy with a form of RuAsTe.", "No moments survive from a start with parallel spins.", "The band gap is indirect, from the zone-boundary point k = (0.5, 0, 0) to the zone-boundary point k = (0.5, 0.5, −0.5). The least direct gap lies at a point near k = (0.39, 0.45, −0.56). Here k is in the reciprocal axes of the conventional cell.", "Spin–orbit coupling changes the gap by at most a third, and on average narrows the direct gaps by under a third of the least one, so the bands are taken not to be inverted by it.", "Spin–orbit coupling narrows the gap in r²SCAN little, if at all. In our tests on such compounds of Pb, Bi or Po, that gap was typically 20 to 30% narrower than HSE06's, which may itself be too wide."]}, "run_times": {"relaxation_and_ground_state": ["The learned potential PET-MAD, first guess at the structure, which DFT may not use (12 atoms): 21 s on 4 vCPUs (Intel Xeon).", "Our DFT code, r²SCAN single point, 3 runs (12 atoms): from 24 s (48 k-points) to 95 s (40 k-points, spin-polarised) on 4 vCPUs (Intel Xeon), summing to 3.1 min.", "Our DFT code, r²SCAN single point (12 atoms, 192 k-points): 25 s on 16 vCPUs (Intel Xeon).", "Our DFT code, r²SCAN relaxation (12 atoms, 72 k-points, 9 steps): 68 s on 16 vCPUs (Intel Xeon).", "Our DFT code, r²SCAN single point with band energies, 2 runs (12 atoms, 96 k-points): 26 s (bands at 44 k-points) and 47 s (bands at 162 k-points) on 16 vCPUs (Intel Xeon).", "Our DFT code, r²SCAN single point with band energies, 2 runs (12 atoms, 96 k-points): 41 s (bands at 6 k-points) and 64 s (bands at 29 k-points) on 4 vCPUs (Intel Xeon).", "Our DFT code, r²SCAN+SOC single point with band energies, 2 runs (12 atoms, 48 k-points): 1.9 min (bands at 16 k-points) and 20 min (with a search for the band edges over many further k-points) on 16 vCPUs (Intel Xeon).", "Together these used 7.0 vCPU-hours."]}}